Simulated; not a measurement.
{"formula": "ThVB4", "space_group": "Cmmm", "property": "magnetocrystalline anisotropy and orbital moments", "method": {"name": "r²SCAN with spin–orbit coupling, in the projected form, by second variation, summed by tetrahedra", "program": "dft", "known_error": "On 20 ferromagnetic metals in our tests, given their measured structures and orders, it had the measured easy direction for 16 and the anisotropy constant within a factor of two for 10, but another order can reverse its sign. r²SCAN has no unique form for spins that can tilt. On 60 random magnets with small cells, in the DFT code but with smearing, older PAW data and coarser k-meshes, the spin–orbit part in its multicollinear form, which we trust less, differed from the projected form's by a median of 21%, and had the other sign for 6. In the projected form, second variation came within 10% of self-consistent runs for 56 of the 58 of those that had both."}, "notes": ["With so heavy an element, second variation can be a third off a self-consistent result.", "The anisotropy is for 0 K, and includes the dipolar energy. We haven't tested the orbital moments against measurements.", "The remaining notes are on the crystal's structure and ground state.", "r²SCAN can give a metal moments that are too large, or that the real one lacks, and can choose the wrong order."], "structure": {"cell": {"a": 7.465, "b": 9.601, "c": 3.693}, "sites": [["Th", "4i", 0, 0.1976, 0], ["V", "4g", 0.3363, 0, 0], ["B", "4h", 0.1331, 0, 0.5], ["B", "4j", 0, 0.411, 0.5], ["B", "8q", 0.2208, 0.3458, 0.5]], "relaxed_in": "r²SCAN", "starting_structure": "a calculated one from the Materials Project"}, "values": {"anisotropy_constant_MJ_per_m3": 0.14, "anisotropy_energy_meV_per_magnetic_atom": 0.059, "easy_axis": "a", "hard_axis": "c", "direction_is_clear_of_the_k_point_error": true, "orbital_moments_μB": {"spins along a": {"V": -0.037}, "spins along b": {"V": -0.027}}}, "ground_state": {"method": "r²SCAN", "program": "dft", "energy_above_hull_meV_per_atom": 0, "magnetic_order": "antiferromagnetic"}, "notes_on_the_results": {"notes": ["In the calculated order, spins are opposed in all of the V–V pairs at 2.44 Å. The real crystal's pattern can be another.", "Spin–orbit coupling is added to the collinear state by second variation. In r²SCAN the spin moments within atomic spheres are V ±1.00 μB.", "The easiest direction is a. Spins along b cost 0.059 meV per magnetic atom more, and along c, the hardest, 0.215. The barrier between the first two is K = 0.144 MJ/m³, to within about 0.019 from the k-points and how they are summed.", "In meV per magnetic atom, the energy along b less that along a is made of +0.066 from spin–orbit coupling in second variation with smearing, +0.001 from removing the smearing and −0.007 from the dipolar fields between the atoms (without a sample's shape). Half the change in each element's spin–orbit energy is Th +0.046, V +0.017, B +0.000. That splits what two elements cause together equally between them, and would add up to the first part if second order were exact.", "Orbital moments are means over a site's atoms, projected on orthogonalised (Löwdin) atomic orbitals, in second variation, and positive where parallel to the atom's spin.", "The dipolar part is summed over the spin density of the run without spin–orbit coupling. It leaves out each atom's field on itself, taking an atom to be all the points that lie nearest to it. With touching spheres as the atoms, it would be −0.008 meV per magnetic atom, in place of −0.007.", "In its projected form, r²SCAN sees the spin density only along the direction that is being tested, so a tilt of the spins away from that direction has no exchange field.", "The finest k-mesh has 8,748 points. The directions' energies are summed on it by tetrahedra, which have no smearing but converge more slowly with the k-mesh. The density, the spin and orbital moments and the elements' shares have a Gaussian smearing of 0.1 eV. The PAW data and the cutoff, of 429 eV, are the defaults of the DFT code."]}, "run_times": {"this_property": ["r²SCAN single point (12 atoms, 324 k-points, spin-polarised): 2.6 min on 4 vCPUs (Intel Xeon).", "NumPy and SciPy, dipolar sum over the spin density: 18 s on 4 vCPUs (Intel Xeon).", "r²SCAN single point with force-theorem magnetic anisotropy, continued from the converged state, 2 runs (12 atoms, 324 k-points, spin-polarised): 17 min (2,592-point k-mesh for the non-self-consistent bands) and 31 min (8,748-point k-mesh for the non-self-consistent bands) on 4 vCPUs (Intel Xeon).", "Together these used 3.4 vCPU-hours."]}}